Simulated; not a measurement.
{"formula": "Rb3YNp2Te6", "space_group": "C2/m", "property": "relaxed structure and formation energy", "method": {"name": "r²SCAN+rVV10", "program": "dft", "known_error": "On compounds of Pa to Cm in our tests, with or without rVV10, it missed over 50 measured formation enthalpies by 0.07 to 0.08 eV per atom and 147 volumes by 2.2% on average."}, "notes": ["A learned potential took the relaxation's first steps, and DFT finished it. No distortion of lower symmetry was looked for, except any that an order of spins or orbitals brings, so the crystal may be unstable against one.", "The values with spin–orbit coupling rest on a further run, with no atom moved and the spins started along c. All the others leave it out. With Pa to Cm we haven't tested the coupling's effect on the formation energy against measurement, and it can differ much between functionals and between programs.", "The hull is built from a list of measured and predicted phases of these elements, in the same method. Most of those were relaxed by a learned potential and then loosely by DFT, which in a few left the potential's cell as it was.", "In our tests the cohesive energies of 22 transition metals missed by 0.4 eV per atom on average, and a compound carries its elements' errors in proportion.", "In our tests the cohesive energies of Th to Cm missed by up to 1 eV per atom.", "A label such as Rb1 counts that element's sites, in the structure's order.", "The formation energy is relative to bcc Rb, hcp Y (ferromagnetic in r²SCAN+rVV10, unlike the real metal; the moments lower that metal by about 40 meV per Y atom), α-Np and trigonal Te.", "Our list of phases has no other structure of this formula, so none was compared.", "A partly filled 5f shell has several states in r²SCAN, and a calculation can end in one that is up to 0.1 eV per atom above the lowest, with another gap and another ranking of the magnetic orders.", "The moments on neptunium are the spins alone, without the orbital moment, which opposes the spin and is usually as large or larger. The real moments on neptunium, and their order, may be quite different, or they may vanish.", "Neptunium has no stable isotope, so this crystal is radioactive.", "Its gap is called direct or indirect in the zone of the magnetic cell, which is twice as large as the crystal's primitive cell and folds its bands.", "With moments on an open 5f shell, the gap in r²SCAN+rVV10 was typically one to two thirds of HSE06's in our tests, both without spin–orbit coupling, which may narrow them.", "With spin–orbit coupling a gap in r²SCAN+rVV10 is usually too narrow, so it needn't be nearer the real one than the gap without.", "r²SCAN+rVV10 can choose the wrong magnetic order, or give one to a crystal that really has none."], "caution": "Some of these results are doubtful; see the notes after them.", "structure": {"cell": {"a": 7.911, "b": 13.732, "c": 8.838, "beta": 107.47}, "sites": [["Rb", "2a", 0, 0, 0], ["Rb", "4g", 0, 0.3314, 0], ["Y", "2d", 0, 0.5, 0.5], ["Np", "4h", 0, 0.1662, 0.5], ["Te", "4i", 0.2411, 0, 0.7056], ["Te", "8j", 0.2316, 0.3365, 0.7047]], "relaxed_in": "r²SCAN+rVV10", "before_relaxation": {"source": "a calculated one from the Alexandria database", "space_group": "C2/m", "cell": {"a": 7.929, "b": 13.734, "c": 8.941, "beta": 107.2}, "sites": [["Rb", "2a", 0, 0, 0], ["Rb", "4g", 0, 0.3329, 0], ["Y", "2d", 0, 0.5, 0.5], ["Np", "4h", 0, 0.1667, 0.5], ["Te", "4i", 0.2363, 0, 0.7003], ["Te", "8j", 0.232, 0.3348, 0.7003]]}}, "values": {"formation_energy_eV_per_atom": -1.506, "energy_above_hull_meV_per_atom": 2, "cohesive_energy_eV_per_atom": 4.15, "band_gap_eV": 1.2, "gap_is_direct": false, "least_direct_gap_eV": 1.29, "density_g_per_cm3": 5.75, "volume_Å3_per_atom": 38.16, "magnetic_order": "antiferromagnetic", "kind_of_order_is_decided_in_this_method": true, "net_moment_μB_per_formula_unit": 0.0, "formation_energy_with_spin_orbit_eV_per_atom": -1.465, "band_gap_with_spin_orbit_eV": 0.91, "dimensions_of_bonding": 3, "is_polar": false, "nearest_neighbours_Å": {"Y–Te": 3.11, "Np–Te": 3.17, "Rb–Te": 3.61}, "neighbours": {"Rb1": "6 Te (4 at 3.61 and 2 at 3.66 Å) [RbTe₆ octahedron, angles 77 to 103°]", "Rb2": "6 Te (2 at 3.61, 2 at 3.62 and 2 at 3.65 Å) [RbTe₆ octahedron, angles 77 to 103°]", "Y": "6 Te (4 at 3.11 and 2 at 3.12 Å) [YTe₆ octahedron]", "Np": "6 Te (2 at 3.17 and 4 at 3.18 Å) [NpTe₆ octahedron, angles 85 to 93°]", "Te1": "1 Y at 3.12 Å, 2 Np at 3.17 Å and 3 Rb (2 at 3.62 and 1 at 3.66 Å)", "Te2": "1 Y at 3.11 Å, 2 Np at 3.18 Å and 3 Rb (2 at 3.61 and 1 at 3.65 Å)"}, "lowest_mixture_of_other_formulas": [{"formula": "RbNpTe2", "space_group": "R-3m", "share_of_atoms": 0.667, "formation_energy_eV_per_atom": -1.432, "structure_is_from": "Alexandria"}, {"formula": "RbYTe2", "space_group": "R-3m", "share_of_atoms": 0.333, "formation_energy_eV_per_atom": -1.66, "structure_is_by_analogy": true}], "energy_above_that_mixture_meV_per_atom": 2}, "notes_on_the_results": {"notes": ["Through its 6 Te, Y shares edges with 6 Np. Through its 6 Te, Np shares edges with 3 Y and 3 Np. That count leaves out Rb.", "In its magnetic order, a distortion strains the crystal by up to 0.3%, which is averaged out in the structure that is given.", "Its band edges weren't searched for again with spin–orbit coupling, so its gap with that may be too wide."]}, "run_times": {"relaxation_and_ground_state": ["The learned potential PET-OMat, first guess at the structure, which DFT may not use (12 atoms): 7 s on 4 vCPUs (AMD EPYC).", "r²SCAN+rVV10 single point (12 atoms, 3×3×3 k-mesh, spin-polarised): 2.5 min on 4 vCPUs (Intel Xeon).", "r²SCAN+rVV10 single point, 17 runs (spin-polarised): from 20 s (12 atoms, 48 k-points, light settings) to 6.6 min (24 atoms, 48 k-points) on 16 vCPUs, summing to 26 min.", "r²SCAN+rVV10 single point (24 atoms, 48 k-points, spin-polarised): 16 min on 32 vCPUs (Intel Xeon).", "r²SCAN+rVV10 relaxation, with its SCF unconverged, 3 runs (12 atoms, spin-polarised): from 5.4 min (45 k-points, 5 steps) to 12 min (144 k-points, 3 steps) on 16 vCPUs (Intel Xeon), summing to 24 min.", "r²SCAN+rVV10 relaxation, 6 runs (spin-polarised): from 5.9 min (24 atoms, 12 k-points, 7 steps) to 21 min (12 atoms, 45 k-points, 10 steps) on 16 vCPUs, summing to 67 min.", "r²SCAN+rVV10 relaxation, 5 runs (spin-polarised): from 10 min (24 atoms, 48 k-points, 2 steps) to 33 min (24 atoms, 18 k-points, 6 steps) on 32 vCPUs (Intel Xeon), summing to 85 min.", "r²SCAN+rVV10 single point with band energies, 3 runs (24 atoms, spin-polarised): from 2.0 min (8 k-points, bands at 11 k-points) to 16 min (72 k-points, bands at 68 k-points) on 16 vCPUs (Intel Xeon), summing to 25 min.", "r²SCAN+rVV10+SOC single point with band energies (24 atoms, 8 k-points, bands at 11 k-points): 34 min on 16 vCPUs (Intel Xeon).", "Together these used 101 vCPU-hours."]}}